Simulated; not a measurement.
{"formula": "AlCrTaO6", "space_group": "P4_2nm", "property": "magnetocrystalline anisotropy and orbital moments", "method": {"name": "r²SCAN with spin–orbit coupling, in the projected form, by second variation, without the spins' canting", "program": "dft", "known_error": "Our tests hardly cover such a crystal, and so don't give its error. r²SCAN has no unique form for spins that can tilt. On 60 random magnets with small cells, in the DFT code but with older PAW data and coarser k-meshes, the spin–orbit part in its multicollinear form, which we trust less, differed from the projected form's by a median of 21%, and had the other sign for 6."}, "notes": ["With so heavy an element, second variation can be a third off a self-consistent result.", "The anisotropy is for 0 K, and includes the dipolar energy. We haven't tested the orbital moments against measurements.", "An element's sites are numbered as they come in the structure.", "The remaining notes are on the crystal's structure and ground state.", "r²SCAN+U can choose the wrong magnetic order, or give one to a crystal that really has none."], "caution": "Some of these results are doubtful; see the notes after them.", "structure": {"cell": {"a": 4.515, "c": 8.84}, "sites": [["Al", "2a", 0, 0, 0], ["Cr", "2a", 0, 0, 0.331], ["Ta", "2a", 0, 0, 0.6618], ["O", "4c", 0.1904, 0.1904, 0.165], ["O", "4c", 0.2019, 0.2019, 0.8368], ["O", "4c", 0.2029, 0.2029, 0.4971]], "relaxed_in": "r²SCAN+U (U = 1 eV on Cr)", "starting_structure": "a calculated one from the Alexandria database"}, "values": {"anisotropy_constant_MJ_per_m3": 0.072, "anisotropy_energy_meV_per_magnetic_atom": 0.04, "easy_axis": "c", "direction_is_clear_of_the_known_error": false, "spin_magnetisation_T": 0.26, "orbital_moments_μB": {"spins along c": {"Cr": -0.028, "Ta": -0.003}, "spins along a": {"Cr": -0.031, "Ta": -0.002}}}, "ground_state": {"method": "r²SCAN+U", "program": "dft", "energy_above_hull_meV_per_atom": 59, "magnetic_order": "ferromagnetic"}, "notes_on_the_results": {"notes": ["These values may be far off, even in sign, since it is an insulator whose Cr has 2 of one spin's d orbitals, and none of the other's, over 80% full.", "Spin–orbit coupling is added to the collinear state by second variation. In r²SCAN the spin moments within atomic spheres are Cr 1.73, O2 −0.05 μB. This calculation leaves out the U, so its moments and gap differ from the ground state's. Without spin–orbit coupling, and on a rough k-mesh, the gap is about 0.3 eV.", "The easy axis comes out as c. Spins at right angles to it, along a, cost 0.040 meV per magnetic atom more, so K = 0.072 MJ/m³, to within about 0.021 from the k-points and their smearing. K is less than semilocal functionals usually miss by in an insulator, so which direction is easier isn't settled.", "In meV per magnetic atom, the energy along a less that along c is made of +0.0386 from spin–orbit coupling in second variation and +0.0017 from the dipolar fields between the atoms (without a sample's shape). Half the change in each element's spin–orbit energy is Al +0.0000, Cr +0.0474, Ta −0.0145, O +0.0067. That splits what two elements cause together equally between them, and would add up to the first part if second order were exact.", "Orbital moments are means over a site's atoms, projected on orthogonalised (Löwdin) atomic orbitals, in second variation, and positive where parallel to the atom's spin.", "The anisotropy field 2|K|/M would be 0.70 T and the hardness 1.16, but no field, magnetic hardness or energy product is given as a value, since K's sign isn't settled.", "The dipolar part is summed over the spin density of the run without spin–orbit coupling. It leaves out each atom's field on itself, taking an atom to be all the points that lie nearest to it. With touching spheres as the atoms, it would be +0.0013 meV per magnetic atom, in place of +0.0017.", "In its projected form, r²SCAN sees the spin density only along the direction that is being tested, so a tilt of the spins away from that direction has no exchange field. Symmetry lets the spins cant when they lie along some of these directions. The projected form leaves out the energy of that canting, which can exceed the whole anisotropy, and reverse its sign. Second variation in the multicollinear form, which includes canting but can also give an ion a false anisotropy, above all one of spin ½, would make the whole energy along a less that along c +0.050 meV per magnetic atom, in place of +0.040.", "The finest k-mesh has 576 points, with a smearing of 0.05 eV. The directions are compared by their free energies at that smearing. The PAW data and the cutoff, of 594 eV, are the defaults of the DFT code.", "The remaining notes are on the crystal's structure and ground state.", "In our tests on oxides of tetravalent or pentavalent Cr, so narrow a gap in r²SCAN with a U was typically a quarter of HSE06's. So it may be several times too narrow, though the only one that we could set against measurement was too wide."]}, "run_times": {"this_property": ["r²SCAN single point (18 atoms, 72 k-points, spin-polarised): 48 s on 4 vCPUs (Intel Xeon).", "NumPy and SciPy, dipolar sum over the spin density: 23 s on 4 vCPUs (Intel Xeon).", "r²SCAN single point with force-theorem magnetic anisotropy, continued from the converged state, 2 runs (18 atoms, 72 k-points, 576-point k-mesh for the non-self-consistent bands, spin-polarised): 5.3 to 6.6 min each on 4 vCPUs (Intel Xeon).", "Together these used 52 vCPU-minutes."]}}